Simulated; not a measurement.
{"formula": "ZnS2", "space_group": "Pa-3", "property": "the gap and the moments in a hybrid functional", "method": {"name": "a hybrid functional, starting from the crystal as relaxed in r²SCAN", "program": "dft", "settings": {"hybrid": "PBE0"}, "run_in": "PBE0", "as_run": ["The DFT code calculated the crystal as relaxed in r²SCAN, with no atom moved, in PBE0, which has 25% exact exchange at every range, with the rest of exchange and correlation from PBE."], "in_general": "Bands and any moments are made self-consistent in the hybrid from the ground state's magnetic order, with atoms held and without spin–orbit coupling. The less a crystal screens, the more exact exchange it needs. In our tests against 125 nonmagnetic solids' measured gaps, HSE06 was mostly nearer where PBE0 gave under 5 eV, which averaged 0.5 too wide. PBE0 was nearer above. Beyond 6.5 eV both fell short. The DFT code gives the levels and the moments, and our own scripts find the band edges among them."}, "notes": ["The DFT code calculated the crystal as relaxed in r²SCAN, with no atom moved, in PBE0, which has 25% exact exchange at every range, with the rest of exchange and correlation from PBE."], "structure": {"cell": {"a": 5.949}, "sites": [["Zn", "4a", 0, 0, 0], ["S", "8c", 0.3994, 0.3994, 0.3994]], "relaxed_in": "r²SCAN", "starting_structure": "a calculated one from the Materials Project"}, "values": {"band_gap_by_PBE0_in_eV": 3.19}, "notes_on_the_results": {"notes": ["Band gap (PBE0): 3.19 eV, indirect, from Γ to a point near k = (0.23, 0.23, 0.23). The least direct gap is 3.58 eV, at Γ. r²SCAN's own gap is 1.81 eV, and its least direct gap is 2.01 eV. Here k is in the reciprocal axes of the conventional cell."]}, "run_times": {"this_calculation": ["PBE0 single point with band energies (12 atoms, 54 k-points, bands at 3 k-points): 16 s on 16 vCPUs (AMD EPYC)."]}}